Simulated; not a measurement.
{"formula": "TaWMo", "space_group": "P3m1", "property": "Bader charges", "method": {"name": "r²SCAN, with Bader's analysis of the density", "program": "our DFT code", "known_error": "In our tests on over 100 crystals, our DFT code's and VASP's mean charges of an element differed by 0.01 e in the median, and by about 0.3 e at most, in perchlorates, where our DFT code's match a calculation with all the electrons."}, "notes": ["A Bader charge is not an oxidation state: in a salt it's usually smaller, and in an alloy it also counts how the atoms share the space.", "Our own script averages the atoms' charges, and gives any maximum of the density on a bond between two like atoms of a non-metal or metalloid to those atoms.", "Electrons between the atoms, as in an electride, count as an atom's unless the density has a maximum there.", "The values leave out spin–orbit coupling."], "caution": "The crystal's structure or ground state is in some doubt; see the notes after the results.", "values": {"mean_charges_e": {"Ta": 0.56, "W": -0.44, "Mo": -0.12}, "mean_basin_volumes_Å3": {"Ta": 15.0, "W": 18.0, "Mo": 16.2}}, "structure": {"cell": {"a": 4.51, "c": 2.791}, "sites": [["Ta", "1a", 0, 0, 0], ["W", "1b", "1/3", "2/3", 0.3532], ["Mo", "1c", "2/3", "1/3", 0.668]], "relaxed_in": "r²SCAN", "starting_structure": "a calculated one from the Alexandria database"}, "ground_state": {"method": "r²SCAN", "program": "our DFT code", "energy_above_hull_meV_per_atom": 61, "magnetic_order": "none"}, "notes_on_the_results": {"notes": ["The remaining notes are on the crystal's structure and ground state.", "Another structure of this formula, one from Alexandria in space group I4mm, lies 54 meV per atom below the crystal."]}, "run_times": {"this_property": ["Our DFT code, r²SCAN single point with Bader charges (3 atoms, 4,608 k-points): 30 s on 4 vCPUs (Intel Xeon)."]}}